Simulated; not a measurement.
{"formula": "Ag2SO3", "space_group": "P2_1/c", "property": "point defect", "of": {"defect": "N on O's site", "site": ["O", "4e", 0.1644, 0.6238, 0.1281]}, "method": {"name": "r²SCAN supercell at one k-point, searched from several starting structures in PBEsol, corrected for its size, and set against HSE06's band edges", "program": "VASP 6.6.1, with our DFT code for the band edges and the permittivity, and pydefect 0.10.1 for the correction", "known_error": "Twenty-four acceptors' levels were 0.26 eV from measured ones on average, and mostly too deep; formation energies were 0.5 eV off for Schottky and Frenkel pairs, nearly all in halides, and a like calculation of neutral oxygen vacancies was 0.8 eV off."}, "notes": ["The remaining notes are on the crystal's structure and ground state.", "r²SCAN puts Cu's and Ag's filled d levels too high, so such a compound's gap is typically 0.8 to 1.5 eV too narrow, and can close."], "caution": "Some of these results are doubtful; see the notes after them.", "structure": {"cell": {"a": 4.603, "b": 8.01, "c": 10.276, "beta": 111.88}, "sites": [["Ag", "4e", 0.069, 0.0217, 0.2027], ["Ag", "4e", 0.3652, 0.1129, 0.5641], ["S", "4e", 0.313, 0.7076, 0.6201], ["O", "4e", 0.1644, 0.6238, 0.1281], ["O", "4e", 0.3086, 0.6944, 0.4721], ["O", "4e", 0.3462, 0.2196, 0.784]], "relaxed_in": "r²SCAN", "starting_structure": "a measured one from the Crystallography Open Database"}, "values": {"host_band_gap_eV": 3.51, "stable_charges": [1, 0, -1], "transition_levels": [{"charges": "+1/0", "above_valence_band_eV": 0.51, "below_conduction_band_eV": 3.0}, {"charges": "0/-1", "above_valence_band_eV": 1.15, "below_conduction_band_eV": 2.36}], "formation_energy_with_fermi_level_at_valence_band_top_eV": {"+1": 2.63, "0": 3.14, "-1": 4.29}, "formation_energy_with_fermi_level_in_mid_gap_eV": 2.54, "growth_for_these_energies": {"favours_the_defect": "most", "chemical_potentials_from_elements_at_0_K_eV": {"N": -1.03, "O": -1.63}, "in_equilibrium_with": ["the phases into which the crystal would decompose, in its place", "N₂ gas at 1000 K and 1 bar", "solid AgS₂ (structure by analogy)", "solid Ag₃SO₄ from our own calculations", "solid Ag₂S₂O₇ from the Materials Project"]}, "unpaired_electrons": {"+1": 2, "0": 1, "-1": 0}, "capture_of_a_carrier": {"charge_before": 0, "captures": "electron", "zero_phonon_line_eV": 2.36, "relaxation_energy_eV": 0.34, "mean_phonon_energy_meV": 61, "huang_rhys_factor": 5.6, "classical_barrier_to_nonradiative_capture_eV": 3.04, "emission_peak_if_radiative_eV": 2.02, "emission_width_at_300_K_eV": 0.37}}, "ground_state": {"method": "r²SCAN", "program": "our DFT code", "energy_above_hull_meV_per_atom": 97, "magnetic_order": "none"}, "notes_on_the_results": {"notes": ["Charges from +3 to −1 were calculated, in a supercell of 96 atoms whose images lie 12.2 Å apart. There, at one mean-value k-point, away from Γ, VASP relaxed 16 defect structures with PBEsol, and then, with r²SCAN, the best at each charge that the defect held. A relaxation stops, often at its first step in the second functional, once it is predicted to gain under 4 meV more in the first or 8 meV in the second, and that gain is counted. One that runs out of steps may have up to 50 meV left. The size correction (after Kumagai and Oba) uses a static permittivity of 8.4 to 11.1 by axis. Of three sites it is on the one that is lowest at a charge of −1, by 0.15 and 0.20 eV in PBEsol. Its other charges were started only there, and on another site its levels may differ.", "Aligned by the mean electrostatic potential, HSE06's valence-band top lies 0.67 eV below r²SCAN's, and its conduction-band bottom 0.31 eV above r²SCAN's, whose gap is 2.54 eV with the supercell's settings. Unless it is said below, a deep level stays put while those edges move, so its depth changes by that edge's shift.", "At a charge of −1, it has 1 S at 1.55 Å and 3 Ag at 2.15 to 2.29 Å, where O had 1 S at 1.53 Å and 1 Ag at 2.31 Å. At a charge of 0, with one unpaired electron and 36% of the atoms' spin on one N and one Ag, it has 1 S at 1.58 Å and 3 Ag at 2.16 to 2.27 Å, where O had 1 S at 1.53 Å and 1 Ag at 2.31 Å. At a charge of +1, with two unpaired electrons and 42% of the atoms' spin on one N and two Ag, it has 1 S at 1.62 Å and 3 Ag at 2.18 to 2.24 Å, where O had 1 S at 1.53 Å and 1 Ag at 2.31 Å.", "These energies put the crystal 97 meV per atom above its competing phases of other formulas, so it is taken as level with them, which narrows the chemical potentials' range or fixes them.", "At a charge of 0 the defect can capture an electron from the conduction-band bottom, which frees 2.36 eV. The atoms then move, by 2.4 amu^½ Å in mass-weighted distance, and give 0.34 eV to phonons, so the emission peaks at 2.02 eV. Of that relaxation, 0.21 eV is the correction for the cell's size, mostly for the ions' polarisation beyond it. The motion and its forces are only those within the cell. By the forces that set off that motion, the phonons' mean energy is 61 meV, and so the Huang–Rhys factor is 5.6. That makes the band 0.34 eV wide at half its height in the cold, and 0.37 eV at 300 K. The two states' parabolas cross 3.0 eV up, which is the classical barrier to capture without light. Any error in HSE06's gap passes into these energies. Stiff modes rule the phonons' mean energy, so the Huang–Rhys factor is a lower bound. The electron is taken from its band's edge, though by this method it first traps itself in this crystal, by perhaps 0.56 eV, which would lower the zero-phonon line by as much. In our tests in GaN, this method's emission peaks were 0.15 to 0.9 eV too low.", "With the Fermi level at the valence-band top, the formation energy is 3.75 eV at a charge of +2. By these runs that charge is never stable, and in a larger cell the defect may not keep it.", "N₂ and O₂ are taken as no richer than at 1000 K and 1 bar, and all else is at 0 K. No growth is in equilibrium with so unstable a crystal. Its own atoms' chemical potentials are on average 0.10 eV higher than those that are used, and one element's may be many times that, which would shift the formation energies, but not the levels.", "The level (+1/0) lies inside r²SCAN's own valence band, and would leave the gap if it moved with that edge to HSE06's. Each charge's spin was chosen at a k-point that splits degenerate levels, and in PBEsol unless another came close there, so a higher one may be the true one. Only the nearest neighbours are listed, so longer bonds may be left out. HSE06 often makes so wide a gap too narrow, by a few tenths of an eV or, in the widest, by over 2 eV, so levels may lie further from one edge or both than is given, and one just inside the true gap may be missed. The edges' error also passes into the formation energies of charged states, and of those with a shallow or localised carrier."]}, "run_times": {"this_property": ["Our DFT code, r²SCAN single point (24 atoms, 36 k-points): 14 s on 4 vCPUs (AMD EPYC).", "Our DFT code, HSE06 single point with band energies (24 atoms, 45 k-points, bands at 3 k-points): 5.0 min on 16 vCPUs (AMD EPYC).", "Our DFT code, r²SCAN single point with band energies (24 atoms, 64 k-points, bands at 4 k-points): 10 s on 16 vCPUs (AMD EPYC).", "Our DFT code, r²SCAN DFPT Γ-point phonons, permittivity and Born charges with their ground state (24 atoms, 54 k-points, further k-points of its own for the field's response): 6 s on one H100 GPU.", "pydefect, finite-size charge corrections, 28 runs: 2 to 4 s each on 4 vCPUs, summing to 75 s.", "Its runs, timed or not, include those on the perfect crystal, and any on an element, but not those behind its hull of competing phases."]}}